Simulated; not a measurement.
{"formula": "MnCuAu2", "space_group": "P4/mmm", "property": "plasma frequency and Fermi velocity", "method": {"name": "r²SCAN", "program": "The DFT code and BoltzTraP2 26.3.1", "known_error": "In our tests on 28 metals, its plasma frequencies missed the measured ones by 13% in the median and were mostly too high, most of all in the magnets Fe and FeSn, at 1.7 and 2.6 times the measured."}, "notes": ["BoltzTraP2 interpolated the bands from 300 irreducible k-points. The sums over the Fermi surface are at 300 K, without spin–orbit coupling. The plasma frequency is Drude's, unscreened. All electrons are taken to have one mean free path λ, which isn't calculated. Correlations that make electrons heavier are left out.", "These are the figures of the magnetic order that is given, and can change much with that order.", "The remaining notes are on the crystal's structure and ground state.", "r²SCAN can give a metal moments that are too large, or that the real one lacks, and can choose the wrong order."], "values": {"plasma_frequency_eV": 7.55, "rms_fermi_velocity_1e5_m_per_s": 10.5, "resistivity_times_mean_free_path_1e-16_ohm_m2": 9.53, "lowest_plasma_frequency_eV": 7.42, "highest_plasma_frequency_eV": 7.8, "resistivity_times_mean_free_path_along_best_axis_1e-16_ohm_m2": 8.98, "resistivity_times_mean_free_path_along_worst_axis_1e-16_ohm_m2": 9.84, "spin_polarisation_of_current_percent": 35}, "structure": {"cell": {"a": 3.221, "c": 5.971}, "sites": [["Mn", "1a", 0, 0, 0], ["Cu", "1b", 0, 0, 0.5], ["Au", "2h", 0.5, 0.5, 0.2588]], "relaxed_in": "r²SCAN", "starting_structure": "a calculated one from the Alexandria database"}, "ground_state": {"method": "r²SCAN", "program": "dft", "energy_above_hull_meV_per_atom": 23, "magnetic_order": "ferromagnetic"}, "notes_on_the_results": {"notes": ["The plasma frequency is 7.42 eV in the ab plane and 7.80 along c, with a root mean square of 7.55.", "The resistivity times λ is 9.84 × 10⁻¹⁶ Ω m² in the ab plane and 8.98 along c, with a harmonic mean of 9.53.", "The mean plasma frequency is 6.20 eV for the majority spin and 4.31 eV for the minority spin, which add in squares. In these sums the two spins have 0.14 and 0.16 states per eV and atom, with root-mean-square velocities of 12.8 and 8.17 × 10⁵ m/s. With one relaxation time, the current's spin polarisation is 35%, in favour of the majority spin."]}, "run_times": {"this_property": ["r²SCAN single point with band energies, 3 runs (4 atoms, 3,468 k-points, spin-polarised): from 12 s (bands at 320 k-points) to 22 s (bands at 300 k-points) on 16 vCPUs (Intel Xeon), summing to 55 s.", "BoltzTraP2, band interpolation and Boltzmann transport, 2 runs (4 atoms, 7 bands): 11 s (126 irreducible k-points) and 19 s (300 irreducible k-points) on 4 vCPUs (AMD EPYC).", "Together these used 17 vCPU-minutes."]}}